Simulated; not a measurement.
{"formula": "La2RhZn", "space_group": "P2/m", "property": "orbital make-up of the electronic states", "method": {"name": "r²SCAN, with Löwdin's projections of the states", "program": "our DFT code", "known_error": "In our tests on 61 crystals, our DFT code and VASP agreed within 0.05 eV on a centre and 1 point on a share nine times in ten, but another choice of orbitals often changes a share by 10 to 60% of itself, and typically moves a centre by 0.1 eV, or by 0.3 for an early metal's d and 0.7 for a metal's p."}, "notes": ["Our DFT code projects the states on free atoms' orbitals, made orthogonal by Löwdin's method, and our own script averages over energy, so counts and shares are approximate.", "A shell's centre is the mean energy of the middle 80% of its filled states, over all its element's atoms, and its marks are the means around their 10% and 90% points. Its count includes its share of the bonds, so a formally empty shell has one too.", "In our tests against measurement (in arXiv:1505.05245 and arXiv:2007.11150), r²SCAN put the d states of Zn and Cd 1.6 to 3.2 eV too high.", "Energies are from the Fermi level, and states are counted down to −12 eV, or −17 for La 5d and Zn 3d. A shell may have gaps between its marks, so its centre is a mean and needn't be a level. Weight in a distant band can pull a mark far out, and the centre too.", "Densities of states are of both spins, and are converged to about 5%, except beside narrow peaks and in dips. Those at the Fermi level are averaged over about 0.1 eV, so beside a steep edge they take in its tail.", "The rest of the states lies in shells that aren't named, such as most elements' outer s, or in no orbital, as between the atoms. Most metals' empty p shells aren't projected on, so their neighbours' counts and shares take in part of that weight.", "The d shell of La is wide enough to take in part of the neighbours' states, so its weight in the filled states and at the Fermi level can be too high.", "The f shell of La is empty in the free atom, so its count is mixed in from other states, and its weight in the filled states and at the Fermi level depends much on the projection."], "values": {"filled_shells": {"La 5d": {"electrons_per_atom": 2.4, "centre_eV": -2.0, "lower_mark_eV": -4.2, "upper_mark_eV": -0.3}, "La 4f": {"electrons_per_atom": 0.2, "centre_eV": -1.67, "lower_mark_eV": -3.2, "upper_mark_eV": -0.3}, "Rh 4d": {"electrons_per_atom": 8.4, "centre_eV": -2.38, "lower_mark_eV": -3.1, "upper_mark_eV": -1.5}, "Zn 3d": {"electrons_per_atom": 9.9, "centre_eV": -7.24, "lower_mark_eV": -7.3, "upper_mark_eV": -7.2}}, "states_at_the_fermi_level_per_eV_per_atom": 0.65, "mean_states_per_eV_per_atom_in_ranges_from_the_fermi_level": {"−1.5 to 0 eV": 0.58, "−0.3 to 0 eV": 0.6, "0 to 0.3 eV": 0.77, "0 to 1.5 eV": 0.87}, "shares_at_the_fermi_level_percent": {"La 5d": 64, "Rh 4d": 8, "La 4f": 7, "Zn 3d": 1, "the rest": 21}, "states_at_the_fermi_level_per_eV_per_atom_of_its_element": {"La 5d": 0.82, "La 4f": 0.086, "Rh 4d": 0.2, "Zn 3d": 0.014}}, "structure": {"cell": {"a": 3.829, "b": 3.759, "c": 7.034, "beta": 97.82}, "sites": [["La", "2m", 0.4179, 0, 0.2327], ["Rh", "1b", 0, 0.5, 0], ["Zn", "1f", 0, 0.5, 0.5]], "relaxed_in": "r²SCAN", "starting_structure": "a calculated one from the Alexandria database"}, "ground_state": {"method": "r²SCAN", "program": "our DFT code", "energy_above_hull_meV_per_atom": 73, "magnetic_order": "none"}, "notes_on_the_results": {"notes": ["Within 1.5 eV of the Fermi level the density of states, per eV and atom and averaged over about 0.1 eV, is highest (1.40) at the upper end of that range. Within 1.5 eV of the Fermi level it is lowest (0.35) at −1.30 eV.", "The remaining notes are on the crystal's structure and ground state.", "Another structure of this formula, one from Alexandria in space group P2_1/m, lies 52 meV per atom below the crystal."]}, "run_times": {"this_property": ["Our DFT code, r²SCAN single point with density of states (4 atoms, 450 k-points, 3,060-point k-mesh for the density of states): 10 s on 16 vCPUs (AMD EPYC)."]}}